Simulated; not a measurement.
{"formula": "BaNi2Ga9", "space_group": "P6/mmm", "property": "electric field gradients and quadrupole couplings", "method": {"name": "r²SCAN", "program": "our DFT code", "known_error": "In our tests on 74 crystals, 83 quadrupole couplings of various elements lay typically 10% from the measured ones, and within 25% four times in five, though small ones can be far off."}, "notes": ["The gradients are for atoms at rest. Vzz is the tensor's principal value of largest size. A coupling is the size of eQVzz/h, for the isotope's tabulated quadrupole moment Q (Stone, IAEA, INDC(NDS)-0833, 2021). A site's number counts its element's sites in the structure's order.", "The gradient at Ni is less sure than the known error says. In our repeats of gradients over 0.3 × 10²¹ V/m² that passed our other checks, our DFT code's and VASP's sizes differed by over a quarter at 17 of 48 sites of Ni and 12 of 44 of Ir, against 4% of all others."], "caution": "Some of these results are doubtful; see the notes after them.", "values": {"sites": {"Ba": {"Vzz_1e21_V_per_m2": 1.08, "asymmetry": 0.0, "isotope": "137Ba", "quadrupole_coupling_size_MHz": 6.18, "highest_NQR_line_MHz": 3.09}, "Ni": {"Vzz_1e21_V_per_m2": -1.33, "asymmetry": 0.0, "isotope": "61Ni", "quadrupole_coupling_size_MHz": 5.23, "highest_NQR_line_MHz": 2.61}, "Ga1": {"Vzz_1e21_V_per_m2": -14.6, "asymmetry": 0.33, "Vzz_axis": "at right angles to c (towards a neighbouring Ni)", "isotope": "69Ga", "quadrupole_coupling_size_MHz": 60.2, "highest_NQR_line_MHz": 30.7}, "Ga2": {"Vzz_1e21_V_per_m2": 2.34, "asymmetry": 0.08, "Vzz_axis": "at right angles to c", "isotope": "69Ga", "quadrupole_coupling_size_MHz": 9.69, "highest_NQR_line_MHz": 4.85}}}, "structure": {"cell": {"a": 7.902, "c": 3.992}, "sites": [["Ba", "1a", 0, 0, 0], ["Ni", "2c", "1/3", "2/3", 0], ["Ga", "3f", 0.5, 0, 0], ["Ga", "6m", 0.2109, 0.4218, 0.5]], "relaxed_in": "r²SCAN", "starting_structure": "a calculated one from the Alexandria database"}, "ground_state": {"method": "r²SCAN", "program": "our DFT code", "energy_above_hull_meV_per_atom": 73, "magnetic_order": "none"}, "notes_on_the_results": {"notes": ["By Löwdin's projections, Ga1's p orbital along the axis of Vzz holds 0.85 electrons, and the two across it 0.61 each on average; Ga2's p orbital along the axis of Vzz holds 0.64 electrons, and the two across it 0.71 each on average. These counts move charge from anions to cations, so they compare only between sites with like neighbours, and to about 0.03 electron. In our tests such counts followed large changes of a gradient, but not always those of about 10%.", "At Ba and Ni, a coarser mesh of k-points may change the gradient by up to a quarter, or by 0.04 × 10²¹ V/m² where it is small."]}, "run_times": {"this_property": ["Our DFT code, r²SCAN single point with electric field gradients (12 atoms, 1,024 k-points): 21 s on 16 vCPUs (AMD EPYC).", "Our DFT code, r²SCAN single point with electric field gradients (12 atoms, 637 k-points): 26 s on 4 vCPUs (AMD EPYC).", "Our DFT code, r²SCAN single point (12 atoms, 637 k-points): 29 s on 4 vCPUs (AMD EPYC).", "Together these used 9.3 vCPU-minutes."]}}